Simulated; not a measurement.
{"property": "adsorption energy", "adsorbate": "SiCl4", "adsorbate_name": "silicon tetrachloride", "adsorbate_formula": "Cl4Si", "surface": "bare Cu(110)", "series": ["Adsorption of the chlorosilanes on bare Cu(110), changing the number of Cl", "Adsorption of the compounds MCl4 on bare Cu(110), changing the central atom M", "Adsorption of SiCl4 on bare Cu, changing the face"], "definition": "The energy of the slab with one adsorbate, less those of the relaxed clean slab and the free adsorbate, so that a negative one means binding. It has no zero-point, thermal or spin–orbit term.", "method": "Plane-wave PAW DFT, with a dipole correction and Gaussian smearing of 0.2 eV, extrapolated to none. r²SCAN+rVV10 relaxed the slabs at a cutoff of 570 eV with a shifted 2×2 mesh, and their energies are single points with a shifted 4×4 mesh. rev-vdW-DF2 and vdW-DF2 each relaxed the lowest structure and its references again, with no search of its own (so a looser form may be lower in it) and with the slab scaled to its own lattice, at 510 eV (570 for vdW-DF2). The free adsorbate is in a box, at Γ with 0.01 eV of smearing. The DFT code's cutoffs are the middle of a smooth edge, and its single points have its search for lower electronic states. The slab's runs have no spin.", "slab": "The slab was cut from the bulk crystal, with 6 atomic layers. The lowest 2 are held at the bulk's places. Its cell has 72 Cu, and one adsorbate on one side, which is 0.93 per nm².", "search": "The learned potential PET-MAD with D3 and another learned potential proposed poses from 208 starts and 48 further moves. DFT took a few steps in 13 trials, and went on to relax 6. The search was for the whole molecule, and didn't look for its reactions, whose products may lie much lower. Starts were put in contact, so a barrier may lie between the gas and a structure here.", "known_errors": "Against 16 measured energies of NH₃ and small organic molecules on Cu, Ag, Au and Pt, r²SCAN+rVV10 failed our check. It missed them by 0.22 eV on average (31% of their mean), always binding too strongly, and changes between like cases by 0.22 eV (42%). The other methods' errors in the energies were 11% in rev-vdW-DF2, 34% in vdW-DF2 and 55% in RPBE (4 cases). None of those adsorbates had Cl or Si. Against the RPA on its own structures, on Cu, Ru, Mo and TiN, r²SCAN+rVV10 bound molecules more strongly by 0.42 eV on average (44%, in 38 cases), and atoms and radicals by 0.45 eV (12%, in 17). rev-vdW-DF2 did so by 21% and 13%. In 70 random cases, two searches that were at least as thorough as this one differed by over 0.05 eV in five (by up to 1.2 eV, or about 50%), and in a sixth only one of them found a minimum with the molecule whole. So a lower structure is missed in a few per cent or more. In 25 cases, 1.3 to 2 times the area moved the energy by 0.02 eV on average (1%), and 0.19 at most. On ten metallic faces two more held layers moved CO's and O's energies by 0.06 eV on average (2%), and by 0.13 at most.", "adsorption_energy_eV": {"r²SCAN+rVV10": -0.64, "rev-vdW-DF2": -0.44, "vdW-DF2": -0.38}, "agreement": "The 3 functionals agree on the sign. They span 0.26 eV, or 41% of r²SCAN+rVV10's value.", "lower_product_from_another_start": {"about": "So in r²SCAN+rVV10 the whole adsorbate is at best metastable. The barrier to this wasn't calculated and may be high, and other products may lie lower.", "binding": "It is split into Cl3Si (bonded to the surface's Cu) and Cl (bonded to the surface's Cu). Within the adsorbate 1 Si–Cl bond opened.", "energy_from_the_same_zero_eV": {"r²SCAN+rVV10": -2.27, "rev-vdW-DF2": -1.83, "vdW-DF2": -1.34}}, "log10_of_the_desorption_rate_per_s": {"about": "Only an estimate, which takes the binding energy for the barrier. Its prefactor of 1e16 per second is assumed, and could be off by two or three powers of ten. Each 0.1 eV of error in the energy is about another, and r²SCAN+rVV10 mostly binds too strongly, so the true rate is probably higher, and may lie outside the range. A reaction may come first.", "150 °C": {"r²SCAN+rVV10": 8, "range_over_the_functionals": [8, 11]}, "300 °C": {"r²SCAN+rVV10": 10, "range_over_the_functionals": [10, 13]}}, "in_r²SCAN+rVV10": {"geometry": {"about": "A bond here is a distance within 0.4 Å of the sum of two covalent radii, or 0.3 Å with H.", "binding": "2 of its Cl are each bonded to 1 Cu of the surface.", "bonds_to_the_surface": {"adsorbate Cl (which had bonds to 1 Si) to surface Cu": {"ang": [2.62, 2.63], "bond_index_ICOBI": [0.07, 0.06]}}, "height_of_its_lowest_Cl_over_the_outermost_Cu_ang": 2.63, "its_most_changed_bonds_free_and_adsorbed_ang": {"Si–Cl": [[2.022, 2.041], [2.022, 2.04], [2.022, 2.018], [2.022, 2.018]]}, "largest_move_in_the_slab_but_for_H_ang": {"Cu": 0.02}, "shortest_distance_to_its_periodic_images_ang": 7.36}, "parts_of_the_energy_eV": {"straining_the_slab": 0.02, "straining_the_adsorbate": 0.01, "joining_the_two_in_those_shapes": -0.67}, "rVV10's_term_within_the_whole_eV": -0.42, "bader_charges_e": {"net_on_the_adsorbate's_atoms": -0.04, "at_its_closest_bonds_before_and_after": {"adsorbate Cl (which had bonds to 1 Si)": [-0.76, -0.76], "surface Cu": [0.0, 0.07]}}, "dipole_of_the_free_adsorbate_debye": 0.0, "work_function_clean_and_covered_eV": [4.53, 3.88], "d_band_centre_of_the_clean_site_from_the_fermi_level_eV": {"Cu": -2.43}, "vibrations": {"about": "Harmonic and unscaled. The slab is fixed but for atoms bonded to the adsorbate (unless 6.5 or more times as heavy as their partner), so some modes are partly the slab's. The zero-point change is with all of it fixed. The adsorbed list has only modes with over 12% of their kinetic energy on the adsorbate. Modes against the surface are rough, and those under 100 cm⁻¹ aren't listed.", "free_per_cm": [614, 611, 611, 416, 218, 218, 218, 145, 145], "adsorbed_per_cm": [616, 587, 562, 399, 211, 210, 207, 149, 145, 143], "change_of_zero_point_energy_on_adsorption_eV": 0.01}, "structure": {"about": "In Å, from the slab's nearest atom, with z along the outward normal.", "cell_ang": [[10.07, 0.0, 0.0], [0.0, 10.681, 0.0], [0.0, 0.0, 27.0]], "adsorbate": ["Si 0.73 1.74 3.36", "Cl -0.20 0.09 2.61", "Cl 0.55 1.73 5.37", "Cl 2.67 1.73 2.81", "Cl -0.19 3.41 2.62"], "nearest_atoms_of_the_slab": ["Cu 0.00 0.00 0.00", "Cu 0.00 3.55 0.00", "Cu 2.53 0.00 -0.04", "Cu 2.53 3.56 -0.04", "Cu -2.53 0.00 -0.04", "Cu -2.53 3.56 -0.04", "Cu 5.04 -0.01 -0.02", "Cu 5.04 3.56 -0.02", "Cu 3.79 1.78 -1.17", "Cu 1.26 1.78 -1.17"]}}, "as_the_other_functionals_relaxed_it": {"rev-vdW-DF2": {"lattice_longer_by_percent": 1.3, "binding": "Its Cl is near enough to the surface's Cu for a long or partial bond.", "distance_from_its_Cl_to_Cu_ang": 2.77}, "vdW-DF2": {"lattice_longer_by_percent": 5.4, "binding": "No atom of it is within bonding distance of the surface, and it has no ordinary hydrogen bond.", "distance_from_its_Cl_to_Cu_ang": 3.27}}, "orbital_levels_from_the_vacuum_eV": {"about": "An empty level within 1.2 eV of the vacuum is left out.", "r²SCAN+rVV10": {"free_adsorbate": {"highest_filled": -8.47, "lowest_empty": -1.39}}}, "runs_below": "They are those on the slab with its adsorbate, and any that ran out of memory. The references' had like inputs, and are left out with their warnings. The first steps were stopped after six on purpose, which the DFT code can call a failure.", "run_times": ["relaxations with a learned potential, and not DFT (77 atoms): 18 s on one shared H100.", "search for poses with the learned potential PET-MAD-S 1.6.0 and D3 (77 atoms): 905 s on 16 vCPUs (Intel Xeon).", "r²SCAN+rVV10 first steps from several poses in the DFT code, 4 runs (77 atoms): 381 to 938 s each on 8 vCPUs (AMD EPYC, Intel Xeon).", "r²SCAN+rVV10 relaxation, 4 runs (77 atoms): 73 to 1,016 s each on 8 vCPUs (AMD EPYC, Intel Xeon).", "r²SCAN+rVV10 forces at displaced structures, for vibrations, in the DFT code (77 atoms): 2,834 s on 8 vCPUs (AMD EPYC).", "r²SCAN+rVV10 single point, 3 runs (77 atoms): 359 to 1,493 s each on 16 vCPUs (AMD EPYC, Intel Xeon).", "rev-vdW-DF2 relaxation, 2 runs (77 atoms): 105 to 354 s each on 8 vCPUs (AMD EPYC).", "rev-vdW-DF2 single point, 2 runs (77 atoms): 58 to 76 s each on 16 vCPUs (AMD EPYC).", "vdW-DF2 relaxation, 2 runs (77 atoms): 249 to 560 s each on 8 vCPUs (AMD EPYC).", "vdW-DF2 single point, 2 runs (77 atoms): 88 to 107 s each on 16 vCPUs (AMD EPYC)."]}